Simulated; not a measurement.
{"formula": "Cr2Se3", "space_group": "R-3c", "property": "relaxed structure and formation energy", "method": {"name": "r²SCAN", "program": "dft", "known_error": "On compounds other than oxides and halides in our tests, it missed measured formation enthalpies by 0.06 eV per atom and volumes by 1.6% on average. Its competing phases and elements may have used any of our builds. Put on one zero, their energies agreed within 0.13 meV per atom in nine of ten, but about one magnetic run in fifty ended in another state."}, "notes": ["A learned potential took the relaxation's first steps, and DFT finished it. No distortion of lower symmetry was looked for, except any that an order of spins or orbitals brings, so the crystal may be unstable against one.", "The hull is built from a list of measured and predicted phases of these elements, in the same method. Most of those were relaxed by a learned potential and then loosely by DFT, which in a few left the potential's cell as it was.", "In our tests the cohesive energies of 22 transition metals missed by 0.4 eV per atom on average, and a compound carries its elements' errors in proportion.", "The formation energy is relative to antiferromagnetic bcc Cr and trigonal Se.", "r²SCAN can choose the wrong magnetic order, or give one to a crystal that really has none."], "caution": "Some of these results are doubtful; see the notes after them.", "values": {"formation_energy_eV_per_atom": -0.818, "energy_above_hull_meV_per_atom": 17, "cohesive_energy_eV_per_atom": 3.73, "band_gap_eV": 0.17, "gap_is_direct": false, "least_direct_gap_eV": 0.39, "density_g_per_cm3": 5.65, "volume_Å3_per_atom": 20.04, "magnetic_order": "ferromagnetic", "kind_of_order_is_decided_in_this_method": true, "net_moment_μB_per_formula_unit": 6.0, "dimensions_of_bonding": 3, "is_polar": false, "nearest_neighbours_Å": {"Cr–Se": 2.52}, "neighbours": {"Cr": "6 Se (3 at 2.52 and 3 at 2.56 Å) [CrSe₆ octahedron, angles 83 to 99°]", "Se": "4 Cr (2 at 2.52 and 2 at 2.56 Å)"}, "shortest_distances_of_other_pairs_Å": {"Cr–Cr": 3.28}, "lowest_mixture_of_other_formulas": [{"formula": "Cr5Se8", "space_group": "C2/m", "share_of_atoms": 0.65, "formation_energy_eV_per_atom": -0.798, "structure_is_from": "the Materials Project"}, {"formula": "Cr3Se4", "space_group": "C2/m", "share_of_atoms": 0.35, "formation_energy_eV_per_atom": -0.826, "structure_is_from": "the Materials Project"}], "energy_above_that_mixture_meV_per_atom": -10}, "measured": ["Measured on Cr2Se3 (phase not stated): cohesive energy 3.47 eV per atom (heats of formation).", "Measured on Cr2Se3 (M (monoclinic, I2/m), C2/m): density 5.84 g/cm³ (X-ray density).", "Measured on Cr2Se3 (M (monoclinic, I2/m), C2/m): density 5.8 g/cm³.", "Measured on Cr2Se3 (γ): formation enthalpy -246.7 kJ/mol (298 K).", "Measured on Cr2Se3 (γ): formation enthalpy -246.7 kJ/mol (298.15 K, from Gibbs energy at 453 K and calorimetric entropies, electrochemical cell).", "Measured on Cr2Se3 (R-3): volume 19.49 Å³/atom (diffraction)."], "structure": {"cell": {"a": 6.369, "c": 17.116}, "sites": [["Cr", "12c", 0, 0, 0.1542], ["Se", "18e", 0.3078, 0, 0.25]], "relaxed_in": "r²SCAN", "before_relaxation": {"source": "a calculated one from the Alexandria database", "space_group": "R-3c", "cell": {"a": 6.383, "c": 17.104}, "sites": [["Cr", "12c", 0, 0, 0.1539], ["Se", "18e", 0.3083, 0, 0.25]]}}, "notes_on_the_results": {"notes": ["Through its 6 Se, Cr shares a face with 1 Cr, edges with 3 Cr, and corners with 9 Cr (Cr–Se–Cr 122 to 133°).", "The crystal lies 17 meV per atom above another structure of this formula, a measured one (COD 1527062) in space group R-3. That structure has a formation energy of −0.834 eV per atom and 20.4 Å³ per atom, and is listed with 10 atoms in its primitive cell. On its own mesh of k-points, that structure's gap is zero in r²SCAN (a full calculation may find another magnetic order, and a gap that differs by about 1 eV).", "The band gap is indirect, from Γ to the zone-boundary point k = (0, 0.5, 1). Both edges of the gap belong to the majority spin. The least direct gap within one spin lies at Γ. Here k is in the reciprocal axes of the conventional cell.", "Calculated moments can open a gap as narrow as this crystal's in one that is really a metal, as r²SCAN's do in TaSe₂, though a real gap may also be wider."]}, "run_times": {"relaxation_and_ground_state": ["The learned potential PET-OMat, first guess at the structure, which DFT may not use (10 atoms): 10 s on 4 vCPUs (AMD EPYC).", "r²SCAN single point, 9 runs: from 9 s (10 atoms, 98 k-points, light settings) to 24 s (10 atoms, 6×6×6 k-mesh, spin-polarised) on 4 vCPUs (AMD EPYC), summing to 2.3 min.", "r²SCAN single point, 6 runs (20 atoms, spin-polarised): from 7 s (49 k-points, light settings) to 20 s (96 k-points) on 16 vCPUs (AMD EPYC), summing to 71 s.", "r²SCAN relaxation, 2 runs (spin-polarised, 5 steps): 10 s (10 atoms, 100 k-points) and 23 s (20 atoms, 60 k-points) on 16 vCPUs (AMD EPYC).", "r²SCAN single point with band energies (10 atoms, 6×6×6 k-mesh, bands at 102 k-points, spin-polarised): 17 s on 16 vCPUs (AMD EPYC).", "r²SCAN single point with band energies (10 atoms, 6×6×6 k-mesh, bands at 19 k-points, spin-polarised): 25 s on 4 vCPUs (AMD EPYC).", "Together these used 44 vCPU-minutes."]}}